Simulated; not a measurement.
{"formula": "CaMg(AsO4)F", "space_group": "C2/c", "property": "Seebeck coefficient against doping and temperature", "of": {"carriers": "holes"}, "method": {"name": "Boltzmann equation at a constant relaxation time, on HSE06's bands with spin–orbit coupling, as our own script fitted them to its levels and r²SCAN's", "program": "The DFT code and BoltzTraP2 26.3.1"}, "notes": ["BoltzTraP2 interpolated the bands from 152 k-points that symmetry leaves distinct, and misses further points near the edges by about 2 meV.", "Each mass is that of one parabolic band with as many holes and the same conductivity or Seebeck coefficient.", "The values without an axis are for grains of all orientations side by side. In so low a symmetry the axes are the conductivity's principal ones, which are found anew at each doping and temperature.", "While one sign of carrier conducts, the coefficient depends on how the relaxation time changes with energy, and not on its length. The second set of values has scattering in proportion to the density of states, which in doped crystals missed measurements by more, nearly always falling short, and sometimes had the wrong sign.", "Doping only moves the Fermi level in the static crystal's bands, which is crude at 10²¹ per cm³. Phonon drag and polarons are left out, and whether the crystal can be so doped or so heated isn't calculated.", "The remaining notes are on the crystal's structure and ground state.", "The gap in r²SCAN is typically 20 to 30% too narrow, by our tests."], "caution": "Some of these results are doubtful; see the notes after them.", "values": {"net_doping_per_cm3": [1e+18, 1e+19, 1e+20, 1e+21], "seebeck_coefficient_microvolt_per_K": {"300 K": [722, 525, 332, 175], "600 K": [847, 649, 451, 260], "900 K": [890, 692, 494, 297]}, "seebeck_coefficient_with_scattering_by_density_of_states_microvolt_per_K": {"300 K": [626, 427, 233, 68], "600 K": [754, 555, 359, 176], "900 K": [828, 630, 433, 242]}, "seebeck_coefficient_by_axis_microvolt_per_K": {"best conducting": {"300 K": [722, 524, 332, 178], "600 K": [844, 645, 448, 256], "900 K": [882, 684, 485, 288]}, "second": {"300 K": [738, 541, 347, 184], "600 K": [862, 663, 466, 274], "900 K": [902, 704, 506, 309]}, "third": {"300 K": [703, 505, 311, 153], "600 K": [831, 632, 435, 247], "900 K": [889, 690, 492, 298]}}, "conductivity_over_relaxation_time_1e18_per_ohm_m_s": {"300 K": [0.0049, 0.049, 0.48, 4.1], "600 K": [0.0033, 0.033, 0.33, 3.1], "900 K": [0.0026, 0.026, 0.26, 2.5]}, "conductivity_over_relaxation_time_by_axis_1e18_per_ohm_m_s": {"best conducting": {"300 K": [0.0072, 0.072, 0.7, 6.0], "600 K": [0.0049, 0.049, 0.48, 4.6], "900 K": [0.0037, 0.037, 0.37, 3.6]}, "second": {"300 K": [0.0042, 0.042, 0.42, 3.8], "600 K": [0.0033, 0.033, 0.32, 3.1], "900 K": [0.0027, 0.027, 0.27, 2.7]}, "third": {"300 K": [0.0033, 0.033, 0.32, 2.4], "600 K": [0.0019, 0.019, 0.19, 1.7], "900 K": [0.0014, 0.014, 0.14, 1.4]}}, "fermi_level_below_the_valence_band_top_eV": {"300 K": [-0.15, -0.09, -0.03, 0.04], "600 K": [-0.38, -0.26, -0.14, -0.01], "900 K": [-0.63, -0.45, -0.27, -0.09]}, "conductivity_mass_in_electron_masses": {"300 K": [5.7, 5.8, 5.9, 6.9], "600 K": [8.5, 8.5, 8.5, 9.0], "900 K": [11, 11, 11, 11]}, "seebeck_mass_in_electron_masses": {"300 K": [5.9, 5.9, 6.1, 7.7], "600 K": [7.7, 7.7, 7.8, 8.0], "900 K": [7.2, 7.2, 7.2, 7.1]}, "highest_power_factor_over_relaxation_time_1e10_W_per_m_K2_s": {"300 K": 13, "600 K": 21, "900 K": 22}, "doping_at_that_power_factor_per_cm3": {"300 K": 1e+21, "600 K": 1e+21, "900 K": 1e+21}, "seebeck_coefficient_at_that_power_factor_microvolt_per_K": {"300 K": 175, "600 K": 260, "900 K": 297}, "gap_of_these_bands_eV": 6.32}, "structure": {"cell": {"a": 6.698, "b": 8.944, "c": 7.066, "beta": 113.42}, "sites": [["Ca", "4e", 0, 0.3322, 0.25], ["Mg", "4a", 0, 0, 0], ["As", "4e", 0, 0.6787, 0.25], ["O", "8f", 0.1133, 0.2151, 0.6203], ["O", "8f", 0.179, 0.438, 0.9231], ["F", "4e", 0, 0.0818, 0.25]], "relaxed_in": "r²SCAN", "starting_structure": "a measured one from the Crystallography Open Database"}, "ground_state": {"method": "r²SCAN", "program": "dft", "energy_above_hull_meV_per_atom": 0, "magnetic_order": "none"}, "notes_on_the_results": {"notes": ["The holes are so heavy that they may hop rather than move in bands, which the calculation assumes.", "The bands are r²SCAN's, corrected by a fit to HSE06's own levels at 40 k-points. Near the edges the fit misses a point that is left out of it by about 2 meV, on average.", "The bands have a gap of 6.32 eV, against a gap of 5.11 eV in r²SCAN with spin–orbit coupling.", "Within 0.3 eV of their top, the valence bands have maxima at Γ (one valley), at a point near k = (0.22, 0, −0.28) (2 valleys, 0.09 eV lower), at Γ (one valley, 0.09 eV lower), at Γ (one valley, 0.12 eV lower) and further off at other points. Here k is in the reciprocal axes of the conventional cell. Valleys with a barrier of under 15 meV between them count as one.", "The highest power factor is sought among the dopings of 10¹⁷ to 10²¹ per cm³ that give the coefficient the carriers' own sign, and leave the Fermi level within 0.5 eV of the gap. At 300, 600 and 900 K it is still rising at one of those limits."], "on_the_method": {"known_error": "In our only tests with gaps over 1 eV in r²SCAN, on three oxides and TiCoSb, whose gaps reach 2.2 eV, it fell short of all 14 measured coefficients, typically by a third."}}, "run_times": {"this_property": ["r²SCAN+SOC single point with band energies, 4 runs (16 atoms, 48 k-points): from 11 s (bands at 10 k-points) to 33 s (bands at 73 k-points) on 16 vCPUs (AMD EPYC), summing to 82 s.", "Gaussian-process model of a hybrid's correction to the bands, 3 runs: 1 to 2 s each on 4 vCPUs (Intel Xeon), summing to 5 s.", "HSE06+SOC single point with band energies, 2 runs (16 atoms, 3×3×3 k-mesh, light settings): 1.8 min (bands at 12 k-points) and 2.5 min (bands at 18 k-points) on 16 vCPUs (AMD EPYC).", "BoltzTraP2, band interpolation and Boltzmann transport (16 atoms, 11 bands, 152 irreducible k-points): 7 s on 4 vCPUs (Intel Xeon).", "BoltzTraP2, band interpolation and search for valleys (16 atoms, 11 bands, 152 irreducible k-points): 4 s on 4 vCPUs (Intel Xeon).", "Together these used 93 vCPU-minutes."]}}